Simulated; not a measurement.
{"formula": "Sr3AgBiO6", "space_group": "R-3c", "property": "large polarons", "method": {"name": "r²SCAN, by Fröhlich's model and Feynman's solution of it, from the band masses, the Born charges and the vibrations at Γ", "program": "dft", "known_error": "In our tests on six simple semiconductors and halides, the electrons' coupling lay within 20% of the value that follows from measurements in five (listed by Devreese, arXiv:cond-mat/0004497) and was half of it in CuCl (whose measured phonon we took from memory), and holes, edges of d or f bands and compounds of Pb, Bi or Po weren't tested."}, "notes": ["Spin–orbit coupling is left out. Where an edge is made of the levels of Bi, other than s levels, it can change that carrier's mass severalfold, and the other values change with the mass.", "Masses are in electron masses, at the polar phonons' energy from each band edge, and α is the Fröhlich coupling. The model leaves out short-range forces, which can trap a carrier whatever its α.", "Here k is in the reciprocal vectors of the cell that is given.", "The remaining notes are on the crystal's structure and ground state.", "r²SCAN puts Cu's and Ag's filled d levels too high, so such a compound's gap is typically 0.8 to 1.5 eV too narrow, and can close."], "caution": "Some of these results are doubtful; see the notes after them.", "values": {"electron_frohlich_coupling": 2.05, "electron_polaron_binding_meV": 101, "electron_polaron_mass_m_e": 0.64, "hole_frohlich_coupling": 6.95, "hole_polaron_binding_meV": null, "hole_polaron_mass_m_e": null, "mean_longitudinal_polar_phonon_meV": 48}, "structure": {"cell": {"a": 9.912, "c": 12.046}, "sites": [["Ag", "6a", 0, 0, 0.25], ["Sr", "18e", 0.3471, 0, 0.25], ["Bi", "6b", 0, 0, 0], ["O", "36f", 0.0297, 0.1893, 0.4013]], "relaxed_in": "r²SCAN", "starting_structure": "a guess, made by putting other elements into another crystal's structure, and relaxing or resizing it with learned potentials"}, "ground_state": {"method": "r²SCAN", "program": "dft", "energy_above_hull_meV_per_atom": 3, "magnetic_order": "none"}, "notes_on_the_results": {"notes": ["ε∞ is 4.10 and ε₀ is 15.3, and 1/ε∞ − 1/ε₀, as a mean over directions, is 0.179. The longitudinal polar modes that screen most lie between 25 and 71 meV.", "Electrons, at Γ: the conductivity mass is 0.43, and α uses ⟨√m⟩² = 0.43. Summed over the polar modes, α is 2.05, and with a mean phonon of 48 meV the length √(ħ/2mω) is 13.6 Å. The polaron is bound by 101 meV, and its mass is 0.64.", "Holes, at a point near k = (0.07, 0, 0.81): the conductivity mass is 4.5, and α uses ⟨√m⟩² = 4.8, over 2 bands. Summed over the polar modes, α is 6.95, and with a mean phonon of 47 meV the length √(ħ/2mω) is 4.1 Å. The polaron is bound by 379 meV, and its mass is 110. With the band's anisotropy, the coupling is taken to add to the polaron's mass as α = 7.70 would in a round band. The bands' mixing, which is left out, would make the polaron heavier. By direction and band, the masses run from about 2.6 to 13 or more, so one mass stands for them only roughly. The polaron's binding and mass count as no value, since so strongly coupled a carrier may well trap itself and hop, which a large polaron's model doesn't describe."]}, "run_times": {"this_property": ["r²SCAN DFPT Γ-point phonons, permittivity and Born charges with their ground state (22 atoms, 54 k-points, further k-points of its own for the field's response): 3.3 min on 16 vCPUs (Intel Xeon).", "r²SCAN single point with band energies, 2 runs (22 atoms, 32 k-points): 18 s (bands at 56 k-points) and 20 s (bands at 197 k-points) on 16 vCPUs (Intel Xeon).", "r²SCAN single point with band energies, 2 runs (22 atoms, 32 k-points): 11 s (bands at 6 k-points) and 13 s (bands at 1 k-point) on 4 vCPUs (Intel Xeon).", "Together these used 65 vCPU-minutes."]}}